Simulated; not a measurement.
{"material": "HfCoAs", "space_group": "Pnma (62)", "method": "Plane-wave PAW DFT in our DFT code, on a perfect, fully ordered crystal, which may really be disordered, or stable only at another pressure or temperature. The main method, r²SCAN, relaxed it at 0 K within its space group, and searched its primitive cell for a lower electronic or magnetic state. Its Fermi surface is in r²SCAN, PBEsol, LAK (the meta-GGA of Lebeda, Aschebrock and Kümmel), HSE06 and r²SCAN with spin–orbit coupling, all from that structure and any moments, with no further search. Spin–orbit coupling is left out unless it's named. The interpolated bands were cut into sheets at a row of energies, for a thermal mean at 295 K, and Chambers's formula was summed over the electrons' semiclassical orbits on them, without magnetic breakdown. Except in any section on phonons, the scattering isn't calculated. Every state is assumed to have either the same mean free path λ or the same relaxation time, whose size then cancels from the weak-field Hall coefficient.", "definitions": "The Hall tensor R is that of E = (R B) × J, and is negative for electrons. Its mean is a third of its trace. The Hall density is 1/|eR|, from that mean, and counts the carriers only for a single round pocket. ρλ is the resistivity times an equal path, and its mean is that of the mean conductivity. The Hall mobility is the size of the mean R over the mean resistivity, so in an anisotropic metal it mixes directions. It's left out where the anisotropy is extreme, or puts it above the mobility for every choice of axes. The ballistic conductance is per area of the named plane. x lies along a, y in the plane of a and b, and z at right angles to both.", "tests": "Our tests, as shares of a Hall tensor's largest component (or of 0.5e-10 m³/C, if that is more), for assumed scattering: in the main method, finer meshes and sheets moved about 4,000 metals' tensors at 0 K by a median 0.3%, about one in 100 by over 10%, and the worst by 56%. Our own sum over the triangles stands in for the orbits where the usual sheets failed, where ρλ differs over tenfold between directions, or where the tensors at 0 and 295 K lie very far apart. In PBEsol, VASP with BoltzTraP2 repeated 131 cells of up to 8 atoms within a median 2.5% for equal paths and 5% for equal times, though a tenth were over about 20% off, and the worst 73%. The finer settings moved the mean transverse magnetoresistance at 100 T nm by a median 0.3% of itself and up to 20%, where it's over 0.001%. HSE06's k-mesh is twice as coarse as the others', and neither it nor the phonons' meshes were tested.", "lab_check": "Our Hall coefficients missed their lab check, which was fixed beforehand for equal paths. In 15 nonmagnetic compounds at room temperature, two of them silicides and none an aluminide, the main method's differed from the measured ones by a median 59%, with one sign wrong, and 5 of 14 elements' signs were wrong too. For equal times the compounds' differed by 57%, with no sign wrong. With the phonons' own scattering they differed by 39%, with no sign wrong, in the 14 that gave a value. Most of the measurements are of films or were read off figures, and three doubtful ones were left out. Other studies of three of our worst misses, which we looked for only afterwards, differ from those used by up to tenfold and lie nearer to ours, so these figures may overstate our errors up to twofold.", "doubts": ["Some of these results are doubtful; see the notes after them."], "with_the_phonons'_scattering": "Its phonons weren't calculated, so its stability is unchecked too.", "Hall_coefficient_at_295_K_for_assumed_scattering_1e-10_m3_C": {"r²SCAN": {"equal_mean_free_paths": {"field along a": -247.0, "field along b": -2.88, "field along c": 182.0, "mean": -22.7}, "equal_relaxation_times": {"field along a": -288.0, "field along b": -14.8, "field along c": 190.0, "mean": -37.4}}, "PBEsol": {"equal_mean_free_paths": {"field along a": -207.0, "field along b": -2.83, "field along c": 162.0, "mean": -16.1}, "equal_relaxation_times": {"field along a": -245.0, "field along b": -16.3, "field along c": 162.0, "mean": -33.0}}, "LAK": {"equal_mean_free_paths": {"field along a": -258.0, "field along b": 8.63, "field along c": 167.0, "mean": -27.7}, "equal_relaxation_times": {"field along a": -314.0, "field along b": -4.61, "field along c": 178.0, "mean": -46.9}}, "HSE06": {"equal_mean_free_paths": {"field along a": -398.0, "field along b": -12.1, "field along c": 252.0, "mean": -52.4}, "equal_relaxation_times": {"field along a": -407.0, "field along b": -5.67, "field along c": 276.0, "mean": -45.5}}, "r²SCAN with spin–orbit coupling": {"equal_mean_free_paths": {"field along a": -272.0, "field along b": -5.25, "field along c": 192.0, "mean": -28.2}, "equal_relaxation_times": {"field along a": -265.0, "field along b": -2.86, "field along c": 236.0, "mean": -10.8}}}, "its_mean_for_equal_paths": {"sign": "All 5 methods with a value have it negative, though they share that assumption.", "range_across_methods_1e-10_m3_C": 36.3, "as_percent_of_their_mean_size": 120.0}, "from_that_mean": {"LAK": {"sign": "as of electrons", "Hall_density_1e22_per_cm3": 0.225, "Hall_density_per_atom": 0.0329, "Hall_mobility_for_each_nm_of_path_cm2_V_s": 1.52}, "HSE06": {"sign": "as of electrons", "Hall_density_1e22_per_cm3": 0.119, "Hall_density_per_atom": 0.0174, "Hall_mobility_for_each_nm_of_path_cm2_V_s": 2.23}, "r²SCAN with spin–orbit coupling": {"sign": "as of electrons", "Hall_density_1e22_per_cm3": 0.221, "Hall_density_per_atom": 0.0324, "Hall_mobility_for_each_nm_of_path_cm2_V_s": 1.42}}, "by_band_in_r²SCAN_for_equal_paths": {"about": "The bands near the Fermi level, upwards in energy, but for those with next to no part. Two that a screw axis sticks together on a face of the zone count as one.", "bands": [{"percent_of_the_conductivity": 0.0, "part_of_the_mean_Hall_coefficient_1e-10_m3_C": 0.021}, {"percent_of_the_conductivity": 44.9, "part_of_the_mean_Hall_coefficient_1e-10_m3_C": 141.0}, {"percent_of_the_conductivity": 55.1, "part_of_the_mean_Hall_coefficient_1e-10_m3_C": -164.0}]}, "magnetoresistance": {"about": "The rise of the resistivity in a field, in % and to no finer than 0.001, for equal paths. It depends only on the field times the path. A mean is over fields and currents along x, y and z. These values have no lab check.", "transverse_mean": {"r²SCAN": {"100 T nm": 5.1, "1000 T nm": 180.0}, "PBEsol": {"100 T nm": 4.5, "1000 T nm": 160.0}, "LAK": {"100 T nm": 5.4, "1000 T nm": 170.0}, "HSE06": {"100 T nm": 6.5, "1000 T nm": 240.0}, "r²SCAN with spin–orbit coupling": {"100 T nm": 5.1, "1000 T nm": 190.0}}, "longitudinal_mean": {"r²SCAN": {"100 T nm": 0.72, "1000 T nm": 9.9}, "PBEsol": {"100 T nm": 0.71, "1000 T nm": 10.0}, "LAK": {"100 T nm": 0.85, "1000 T nm": 13.0}, "HSE06": {"100 T nm": 0.67, "1000 T nm": 7.8}, "r²SCAN with spin–orbit coupling": {"100 T nm": 0.64, "1000 T nm": 8.4}}, "in_r²SCAN_at_100_T_nm": {"field along x": {"current along x": 1.2, "current along y": 4.8, "current along z": 9.4}, "field along y": {"current along x": 1.9, "current along y": 0.41, "current along z": 1.4}, "field along z": {"current along x": 7.8, "current along y": 5.1, "current along z": 0.61}}}, "Fermi_surface": {"r²SCAN": {"rho_lambda_1e-16_ohm_m2": {"along a": 259.0, "along b": 132.0, "along c": 200.0, "mean": 183.0}, "mean_speed_1e5_m_s": 2.56, "ballistic_conductance_1e15_S_m2": {"(001)": 0.0366, "(100)": 0.0315, "(010)": 0.0499, "(110)": 0.0463, "(101)": 0.0373, "(011)": 0.0479, "(111)": 0.0454}}, "PBEsol": {"rho_lambda_1e-16_ohm_m2": {"along a": 231.0, "along b": 127.0, "along c": 173.0, "mean": 167.0}, "mean_speed_1e5_m_s": 2.42, "ballistic_conductance_1e15_S_m2": {"(001)": 0.0414, "(100)": 0.0351, "(010)": 0.0531, "(110)": 0.0496, "(101)": 0.042, "(011)": 0.0516, "(111)": 0.049}}, "LAK": {"rho_lambda_1e-16_ohm_m2": {"along a": 268.0, "along b": 126.0, "along c": 208.0, "mean": 182.0}, "mean_speed_1e5_m_s": 2.55, "ballistic_conductance_1e15_S_m2": {"(001)": 0.036, "(100)": 0.0309, "(010)": 0.0514, "(110)": 0.0476, "(101)": 0.0363, "(011)": 0.049, "(111)": 0.0463}}, "HSE06": {"rho_lambda_1e-16_ohm_m2": {"along a": 335.0, "along b": 154.0, "along c": 302.0, "mean": 235.0}, "mean_speed_1e5_m_s": 3.56, "ballistic_conductance_1e15_S_m2": {"(001)": 0.0258, "(100)": 0.0244, "(010)": 0.0414, "(110)": 0.0381, "(101)": 0.0275, "(011)": 0.0389, "(111)": 0.0366}}, "r²SCAN with spin–orbit coupling": {"rho_lambda_1e-16_ohm_m2": {"along a": 263.0, "along b": 143.0, "along c": 230.0, "mean": 198.0}, "mean_speed_1e5_m_s": 2.39, "ballistic_conductance_1e15_S_m2": {"(001)": 0.0325, "(100)": 0.0305, "(010)": 0.046, "(110)": 0.043, "(101)": 0.0343, "(011)": 0.0442, "(111)": 0.042}}}, "at_0_K": {"Hall_coefficient_1e-10_m3_C": {"r²SCAN": {"equal_mean_free_paths": {"field along a": -567.0, "field along b": -38.2, "field along c": 278.0, "mean": -109.0}, "equal_relaxation_times": {"field along a": -539.0, "field along b": -32.8, "field along c": 276.0, "mean": -98.7}}, "PBEsol": {"equal_mean_free_paths": {"field along a": -460.0, "field along b": -35.5, "field along c": 244.0, "mean": -84.0}, "equal_relaxation_times": {"field along a": -438.0, "field along b": -31.8, "field along c": 232.0, "mean": -79.3}}, "LAK": {"equal_mean_free_paths": {"field along a": -708.0, "field along b": -37.9, "field along c": 286.0, "mean": -154.0}, "equal_relaxation_times": {"field along a": -685.0, "field along b": -28.3, "field along c": 289.0, "mean": -141.0}}, "HSE06": {"equal_mean_free_paths": {"field along a": -777.0, "field along b": -43.0, "field along c": 307.0, "mean": -171.0}, "equal_relaxation_times": {"field along a": -746.0, "field along b": -24.8, "field along c": 336.0, "mean": -145.0}}, "r²SCAN with spin–orbit coupling": {"equal_mean_free_paths": {"field along a": -680.0, "field along b": -72.7, "field along c": 287.0, "mean": -156.0}, "equal_relaxation_times": {"field along a": -431.0, "field along b": -45.7, "field along c": 359.0, "mean": -39.3}}}, "largest_change_of_a_component_with_finer_meshes_and_sheets_in_r²SCAN": {"equal_mean_free_paths": {"1e-10_m3_C": 0.46, "percent_of_the_largest_component": 0.1}, "equal_relaxation_times": {"1e-10_m3_C": 0.67, "percent_of_the_largest_component": 0.1}}}, "copper_calculated_likewise": {"Hall_coefficient_at_295_K_1e-10_m3_C": {"with_the_phonons'_scattering": {"r²SCAN": -0.399, "PBEsol": -0.389, "RPBE": -0.477}, "equal_mean_free_paths": {"r²SCAN": -0.357, "PBEsol": -0.358, "LAK": -0.35, "HSE06": -0.375}, "equal_relaxation_times": {"r²SCAN": -0.452, "PBEsol": -0.453, "LAK": -0.444, "HSE06": -0.472}}, "transverse_magnetoresistance_at_100_T_nm_percent": {"r²SCAN": 0.027, "PBEsol": 0.027, "LAK": 0.027, "HSE06": 0.028}}, "structure_in_r²SCAN": {"conventional_cell": {"lengths_A": [6.4296, 3.796, 7.1934], "angles_deg": [90.0, 90.0, 90.0]}, "primitive_vectors_A": [[6.4296, 0.0, 0.0], [0.0, 3.796, 0.0], [0.0, 0.0, 7.1934]], "fractional_sites": [["Hf", 0.0193, 0.25, 0.1875], ["Hf", 0.4807, 0.75, 0.6875], ["Hf", 0.9807, 0.75, 0.8125], ["Hf", 0.5193, 0.25, 0.3125], ["Co", 0.1377, 0.25, 0.5636], ["Co", 0.3623, 0.75, 0.0636], ["Co", 0.8623, 0.75, 0.4364], ["Co", 0.6377, 0.25, 0.9364], ["As", 0.2683, 0.25, 0.8849], ["As", 0.2317, 0.75, 0.3849], ["As", 0.7317, 0.75, 0.1151], ["As", 0.7683, 0.25, 0.6151]]}, "notes_on_the_results": {"doubts": ["In r²SCAN, PBEsol, LAK, HSE06 and r²SCAN with spin–orbit coupling its Fermi surface is small, so a slight shift of its bands or slight doping could change these values greatly.", "In r²SCAN its bands' parts of the mean Hall coefficient for equal paths nearly cancel, so unequal scattering could change even its sign."]}, "run_times": ["r²SCAN relaxation of the crystal, with a search for lower electronic states, in our DFT code (12 atoms): 230 s on 32 vCPUs (AMD EPYC).", "r²SCAN Fermi sheets at 295 K, with their orbits in a magnetic field, in our DFT code (12 atoms): 409 s on 16 vCPUs (Intel Xeon).", "r²SCAN Fermi sheets at 0 K, with their orbits in a magnetic field, in our DFT code, 2 runs (12 atoms): 95 to 156 s each on 16 vCPUs (Intel Xeon).", "PBEsol Fermi sheets at 295 K, with their orbits in a magnetic field, in our DFT code (12 atoms): 203 s on 16 vCPUs (Intel Xeon).", "PBEsol Fermi sheets at 0 K, with their orbits in a magnetic field, in our DFT code (12 atoms): 62 s on 16 vCPUs (Intel Xeon).", "LAK Fermi sheets at 295 K, with their orbits in a magnetic field, in our DFT code (12 atoms): 110 s on 16 vCPUs (AMD EPYC).", "LAK Fermi sheets at 0 K, with their orbits in a magnetic field, in our DFT code (12 atoms): 33 s on 16 vCPUs (AMD EPYC).", "HSE06 Fermi sheets at 295 K, with their orbits in a magnetic field, in our DFT code (12 atoms): 236 s on 16 vCPUs (Intel Xeon).", "HSE06 Fermi sheets at 0 K, with their orbits in a magnetic field, in our DFT code (12 atoms): 354 s on 16 vCPUs (Intel Xeon).", "r²SCAN with spin–orbit coupling Fermi sheets at 295 K, with their orbits in a magnetic field, in our DFT code (12 atoms): 317 s on 16 vCPUs (Intel Xeon).", "r²SCAN with spin–orbit coupling Fermi sheets at 0 K, with their orbits in a magnetic field, in our DFT code (12 atoms): 504 s on 16 vCPUs (Intel Xeon)."]}